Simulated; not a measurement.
{"formula": "Au4Si", "space_group": "C222_1", "property": "optical response and colour of a metal", "method": {"name": "r²SCAN", "program": "dft", "known_error": "In our tests on 21 metals, its reflectance near 633 nm missed the measured one by 4 percentage points in the median, but by 19 to 28 in copper, TiN and AuAl₂, and in an earlier test by 38 in VN."}, "notes": ["The spectrum is that of independent particles, without local fields or spin–orbit coupling. The free electrons' damping isn't calculated, but taken as 0.1 eV. The transitions between bands are smeared by 0.1 eV, and their lifetimes, which would smooth peaks and dips, are left out.", "A reflectance is a flat surface's at normal incidence, and the colour is that of its mirror reflection in daylight. They and ε are means over polarisations. The film is free-standing and has that mean ε, and the sunlight is AM1.5G. The sphere is far smaller than the wavelength, and a value for a range is a mean over photon energy.", "r²SCAN puts the filled d bands of Au too high, so any transitions from them begin too low, in a true metal by some tenths of an eV.", "The lowest plasmon is taken as the first energy at which ε₁ rises through zero with an ε₂ under 2, or under 5 if that zero is sharp."], "values": {"unscreened_plasma_energy_of_free_electrons_eV": 2.85, "least_unscreened_plasma_energy_over_polarisations_eV": 2.53, "polarisation_of_plasmon_and_onset": "along c", "lowest_plasmon_eV": null, "interband_onset_eV": null, "reflectance_percent": {"450 nm": 55, "550 nm": 65, "633 nm": 66, "650 nm": 66}, "permittivity_at_633_nm": {"ε1": -8.2, "ε2": 33}, "interband_ε2": {"0.5 eV": 26, "0.75 eV": 27, "1 eV": 39, "1.25 eV": 48, "1.5 eV": 44, "2 eV": 31, "3 eV": 13, "5 eV": 6.0}, "plasmonic_quality_−ε1/ε2_at_633_nm": 0.25, "colour_CIELAB": {"L*": 84, "a*": -1, "b*": 8, "C*": 8}, "sunlight_absorbed_by_an_opaque_piece_percent": 38, "daylight_through_a_10_nm_film_percent": 18, "width_of_hyperbolic_range_eV": 0.0, "absorption_of_a_small_sphere_in_water_um2_per_um3": {"400 to 700 nm": 15, "700 to 1350 nm": 2.8}, "mean_interband_ε2_from_800_to_2500_nm": 38}, "structure": {"cell": {"a": 5.979, "b": 7.811, "c": 7.854}, "sites": [["Au", "8c", 0.2132, 0.1803, 0.0077], ["Au", "8c", 0.2271, 0.0005, 0.3218], ["Si", "4b", 0, 0.726, 0.25]], "relaxed_in": "r²SCAN", "starting_structure": "a calculated one from the Open Quantum Materials Database"}, "ground_state": {"method": "r²SCAN", "program": "dft", "energy_above_hull_meV_per_atom": 0, "magnetic_order": "none"}, "notes_on_the_results": {"notes": ["The free electrons' plasma energy is 2.85 eV (2.5 along a, 3.0 along b and 3.0 along c). The plasmon is given for light polarised along c, where the crystal conducts best. That polarisation's ε₁ first rises through zero at 0.40 eV, but with an ε₂ of 32 that is too damped to count as a plasmon. That polarisation has no plasmon up to 22 eV.", "Up to 8 eV, the mean ε₂ of the transitions between bands has a local peak of 49 at 1.2 eV. For light polarised along c, the ε₂ of the transitions between bands is already over 1 at 0.3 eV, the lowest energy that is looked at, so no onset is given.", "At 633 nm, depending on the polarisation, it reflects 68% along a, 65% along b and 66% along c, a contrast of 2 points by the unrounded values.", "The absorption of a small sphere of it in water has no strong, clear peak between 0.5 and 5 eV, but rises to 75 μm² per μm³ by 5 eV. The sphere's plasmon needs ε₁ near −3.5 and a small ε₂.", "From 6.81 eV to 8 eV, the highest that is looked at, ε₁ is negative for one polarisation and positive for another, and that is the widest of several such stretches. But to count as hyperbolic it has to be larger in size than ε₂ in both, and no such range is 0.05 eV wide. Within that stretch it comes nearest at 7.56 eV, where ε is 0.55 + 3.9i along a, −0.45 + 4.2i along b and −0.41 + 4.3i along c."]}, "run_times": {"this_property": ["r²SCAN single point with independent-particle optics (10 atoms, 360 k-points, 180-point k-mesh for the optics, 137 bands, k·p interpolation between the k-points): 2.7 min on 4 vCPUs (Intel Xeon)."]}}